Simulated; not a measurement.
{"formula": "Hf2Al3", "space_group": "P4/m", "property": "plasma frequency and Fermi velocity", "method": {"name": "r²SCAN", "program": "The DFT code and BoltzTraP2 26.3.1", "known_error": "In our tests on 28 metals, its plasma frequencies missed the measured ones by 13% in the median and were mostly too high, most of all in the magnets Fe and FeSn, at 1.7 and 2.6 times the measured."}, "notes": ["BoltzTraP2 interpolated the bands from 408 irreducible k-points. The sums over the Fermi surface are at 300 K, without spin–orbit coupling. The plasma frequency is Drude's, unscreened. All electrons are taken to have one mean free path λ, which isn't calculated. Correlations that make electrons heavier are left out."], "caution": "The crystal's structure or ground state is in some doubt; see the notes after the results.", "structure": {"cell": {"a": 6.571, "c": 4.17}, "sites": [["Hf", "4j", 0.1955, 0.3758, 0], ["Al", "1a", 0, 0, 0], ["Al", "1d", 0.5, 0.5, 0.5], ["Al", "4k", 0.1005, 0.6905, 0.5]], "relaxed_in": "r²SCAN", "starting_structure": "a guess, made by putting other elements into a structure that a learned potential had relaxed, and scaling its cell"}, "values": {"plasma_frequency_eV": 3.63, "rms_fermi_velocity_1e5_m_per_s": 4.45, "resistivity_times_mean_free_path_1e-16_ohm_m2": 17.7, "lowest_plasma_frequency_eV": 3.35, "highest_plasma_frequency_eV": 3.77, "resistivity_times_mean_free_path_along_best_axis_1e-16_ohm_m2": 17.5, "resistivity_times_mean_free_path_along_worst_axis_1e-16_ohm_m2": 17.8}, "ground_state": {"method": "r²SCAN", "program": "dft", "energy_above_hull_meV_per_atom": 57, "magnetic_order": "none"}, "notes_on_the_results": {"notes": ["The plasma frequency is 3.77 eV in the ab plane and 3.35 along c, with a root mean square of 3.63. On their own k-mesh, these sums have 0.46 states per eV and atom at the Fermi level.", "The resistivity times λ is 17.8 × 10⁻¹⁶ Ω m² in the ab plane and 17.5 along c, with a harmonic mean of 17.7.", "The remaining notes are on the crystal's structure and ground state.", "Another structure of this formula, one from the Materials Project in space group Fdd2, lies 37 meV per atom below the crystal."]}, "run_times": {"this_property": ["r²SCAN single point with band energies (10 atoms, 250 k-points, bands at 63 k-points): 29 s on 4 vCPUs (Intel Xeon).", "r²SCAN single point with band energies, 4 runs (10 atoms, 250 k-points): from 5 s (bands at 156 k-points) to 8 s (bands at 408 k-points) on 16 vCPUs (AMD EPYC), summing to 27 s.", "BoltzTraP2, band interpolation and Boltzmann transport, 3 runs (10 atoms, 5 bands): from 4 s (156 irreducible k-points) to 6 s (408 irreducible k-points) on 4 vCPUs (Intel Xeon), summing to 16 s.", "Together these used 10 vCPU-minutes."]}}